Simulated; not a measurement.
{"formula": "Y8Zn2S", "space_group": "C2/m", "property": "altermagnetism and spin splitting", "method": {"name": "r²SCAN", "program": "dft", "known_error": "Its classing of a given order agreed with a second analysis for all 137 antiferromagnets in our tests, so it is as sure as the calculated order and structure."}, "notes": ["The remaining notes are on the crystal's structure and ground state.", "r²SCAN can give a metal moments that are too large, or that the real one lacks, and can choose the wrong order."], "caution": "The crystal's structure or ground state is in some doubt; see the notes after the results.", "values": {"is_altermagnet": false, "largest_spin_moment_within_a_sphere_μB": 0.2}, "structure": {"cell": {"a": 17.949, "b": 3.769, "c": 9.166, "beta": 95.61}, "sites": [["Y", "4i", 0.0942, 0, 0.5345], ["Y", "4i", 0.1554, 0, 0.0025], ["Y", "4i", 0.2844, 0, 0.6656], ["Y", "4i", 0.4862, 0, 0.7833], ["Zn", "4i", 0.3311, 0, 0.2407], ["S", "2a", 0, 0, 0]], "relaxed_in": "r²SCAN", "starting_structure": "a calculated one from the Alexandria database"}, "ground_state": {"method": "r²SCAN", "program": "dft", "energy_above_hull_meV_per_atom": 53, "magnetic_order": "antiferromagnetic", "kind_of_order_is_decided_in_this_method": false}, "notes_on_the_results": {"notes": ["In the calculated order, spins are opposed in all of the Y1–Y1 pairs at 3.38 Å and in all of the Y1–Y3 pairs at 3.51 Å. An element's sites are numbered as they come in the structure. The real crystal's pattern can be another.", "It isn't an altermagnet, since an inversion takes one spin's atoms to the other's, which makes the two spins' bands the same at every k-point. None of the orders that were searched is one.", "The remaining notes are on the crystal's structure and ground state.", "The magnetic order is undecided, since the lowest states are too close to rank with confidence."]}}